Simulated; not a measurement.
{"formula": "YCr4C4", "space_group": "I4/m", "property": "surface energy and work function", "of": {"face": "(0 0 1)", "termination": "YCr4C4, with YCr4C4 at 1.62 Å beneath it as cut"}, "method": {"name": "r²SCAN on a slab", "program": "dft", "known_error": "In our r²SCAN tests on four faces of Fe and Ni, work functions were 0.25 to 1.0 eV too low, and Fe's mean surface energy matched measurement; other magnets' are untested."}, "notes": ["The slab was started in the crystal's magnetic order, and no other was tried at the face.", "The surface stress is rough: in our test on one face of a metal, it went from 0.8 to 1.9 N/m with the mesh and the thickness.", "The moments are sizes, for each element's outermost atoms, however deep those lie. Each is within a sphere whose radius is about 0.4 of its atom's shortest bond, so a change in that bond at the face changes the value by that alone.", "The slab is bare and stoichiometric. A learned potential (PET-OMat) chose its cut and starting positions, from which r²SCAN relaxed it. A reconstruction may have been missed, and no other thickness was tried.", "The remaining notes are on the crystal's structure and ground state.", "r²SCAN can give a metal moments that are too large, or that the real one lacks, and can choose the wrong order."], "caution": "The crystal's structure or ground state is in some doubt; see the notes after the results.", "values": {"surface_energy_J_per_m2": 2.31, "work_function_eV": 3.83, "tensile_surface_stress_averaged_over_directions_N_per_m": 0.4, "outer_atoms_move_out_from_slab_middle_A": {"Y": -0.14, "Cr": -0.04, "C": -0.02}, "moment_within_spheres_of_topmost_atoms_μB": {"Cr": 2.24}, "their_moment_within_spheres_in_the_crystal_μB": {"Cr": 0.86}}, "structure": {"cell": {"a": 7.743, "c": 3.243}, "sites": [["Y", "2a", 0, 0, 0], ["Cr", "8h", 0.178, 0.3654, 0], ["C", "8h", 0.2534, 0.5991, 0]], "relaxed_in": "r²SCAN", "starting_structure": "a guess, made by putting other elements into another crystal's structure, and relaxing or resizing it with learned potentials", "slab": {"atoms": 63, "thickness_A": 11.4, "surface_cell": {"a": 7.74, "b": 7.74, "gamma": 90.0}}}, "ground_state": {"method": "r²SCAN", "program": "dft", "energy_above_hull_meV_per_atom": 0, "magnetic_order": "ferromagnetic", "kind_of_order_is_decided_in_this_method": false}, "notes_on_the_results": {"notes": ["The cut breaks 20.0 Cr–Cr (2.66 to 2.93 Å), 13.3 Cr–C (1.96 Å), 13.3 Y–C (2.62 Å), 13.3 Y–Cr (3.15 Å) and 3.3 Y–Y (3.24 Å) bonds per nm², for the two new faces together.", "The remaining notes are on the crystal's structure and ground state.", "The magnetic order is undecided, since the lowest states are too close to rank with confidence."]}, "run_times": {"this_property": ["The learned potential PET-OMat, first guess at the structure, which DFT may not use (9 atoms): 9 s on 4 vCPUs (Intel Xeon).", "The learned potential PET-OMat, screening and relaxations of candidate slabs, 3 runs (at most 96 atoms): from 36 s (1 face) to 4.0 min (13 faces) on 16 vCPUs (AMD EPYC), summing to 5.8 min.", "r²SCAN relaxation in a fixed cell, 4 runs (spin-polarised, cell with vacuum): from 2.3 min (18 atoms, 84 k-points, 5 steps) to 4.5 min (45 atoms, 36 k-points, 6 steps) on 16 vCPUs (Intel Xeon), summing to 13 min.", "r²SCAN single point, 8 runs (spin-polarised): from 71 s (9 atoms, 1,960 k-points) to 4.0 min (18 atoms, 170 k-points, cell with vacuum) on 16 vCPUs, summing to 16 min.", "Together these used 9.4 vCPU-hours.", "These runs were for 4 cuts of its faces together."]}}